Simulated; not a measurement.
{"formula": "Li2Te", "space_group": "Fm-3m", "property": "relaxed structure and ground state", "method": {"name": "vdW-DF-cx", "program": "VASP 6.6.1", "in_general": "The crystal is relaxed with density functional theory in VASP, a plane-wave PAW code, using vdW-DF-cx, a nonlocal van der Waals functional, with spin. DFT starts from a learned potential's guess (PET-MAD or PET-OMat) where that lies near the starting structure, and from the starting structure too where the guess goes far. A few collinear magnetic orders are tried wherever a moment survives, and the relaxation keeps the starting symmetry unless such an order lowers it. All this is at 0 K, for perfectly ordered crystals, without zero-point energy, spin–orbit coupling or a Hubbard U. VASP gives the energies, forces and stresses, and our own optimiser moves the atoms and the cell, with the stress corrected for the finite cutoff.", "caveats": ["Spin–orbit coupling, which is left out, may narrow this gap. In our tests on 257 tellurides, pooled over methods from PBE and r²SCAN to hybrids and G₀W₀, it took 0.2 eV off the gap in the median, and up to 0.6."]}, "values": {"volume_Å3_per_atom": 22.97, "density_g_per_cm3": 3.41, "formation_energy_eV_per_atom": -1.033, "band_gap_eV": 2.47, "least_direct_gap_eV": 3.15, "magnetic_order": "none"}, "structure": {"cell": {"a": 6.508}, "sites": [["Li", "8c", 0.25, 0.25, 0.25], ["Te", "4a", 0, 0, 0]], "relaxed_in": "vdW-DF-cx", "starting_structure": "a measured one from the Crystallography Open Database", "before_relaxation": {"space_group": "Fm-3m", "cell": {"a": 6.504}, "sites": [["Li", "8c", 0.25, 0.25, 0.25], ["Te", "4a", 0, 0, 0]]}}, "measured": ["Measured at an unlisted temperature: a = 6.504 Å (Zintl et al., Zeitschrift für Elektrochemie und angewandte physikalische Chemie 40, 588, 1934; COD 1010875). Cells that old were often given in kX units, and so may be 0.2% too short. The relaxed volume is 0.2% larger."], "notes_on_the_results": {"notes": ["Relaxed Li₂Te: space group Fm-3m, 3 atoms in the primitive cell, 22.97 Å³ per atom, 3.41 g/cm³", "Neighbours: Li has 4 Te at 2.82 Å [LiTe₄ tetrahedron]. Te has 8 Li at 2.82 Å [TeLi₈ cube]. The shortest Li–Li distance is 3.25 Å.", "Formation energy: −1.033 eV per atom, from bcc Li (space group Im-3m) and trigonal Te (space group P3_121).", "Magnetism: no moments survive from a start with parallel spins.", "Band gap (vdW-DF-cx): 2.47 eV, indirect, from Γ to X. The least direct gap is 3.15 eV, at Γ. Spin–orbit coupling, which is left out, may narrow this gap. In our tests on 257 tellurides, pooled over methods from PBE and r²SCAN to hybrids and G₀W₀, it took 0.2 eV off the gap in the median, and up to 0.6."]}, "run_times": {"this_calculation": ["VASP, vdW-DF-cx single point, 2 runs (3 atoms): 10 s (4×4×4 k-mesh, spin-polarised, light settings) and 10 s (7×7×7 k-mesh) on 16 vCPUs.", "The learned potential PET-OMat, finite-difference Hessian to precondition DFT's relaxation (3 atoms): 11 s on 4 vCPUs (AMD EPYC).", "VASP, vdW-DF-cx relaxation (3 atoms, 4×4×4 k-mesh, 3 steps): 26 s on 16 vCPUs (AMD EPYC).", "VASP, vdW-DF-cx single point with band energies (3 atoms, 5×5×5 k-mesh, bands at 59 k-points): 22 s on 16 vCPUs (Intel Xeon).", "Together these used 19 vCPU-minutes."]}}